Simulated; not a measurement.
{"formula": "Mg2Ni3In2", "space_group": "R-3m", "property": "relaxed structure and formation energy", "method": {"name": "r²SCAN", "program": "dft", "known_error": "On alloys and other crystals with few anions or none in our tests, it missed measured formation enthalpies by 0.05 eV per atom and volumes by 1.5% on average. Its competing phases and elements may have used any of our builds. Put on one zero, their energies agreed within 0.13 meV per atom in nine of ten, but about one magnetic run in fifty ended in another state."}, "notes": ["A learned potential took the relaxation's first steps, and DFT finished it. No distortion of lower symmetry was looked for, except any that an order of spins or orbitals brings, so the crystal may be unstable against one.", "The hull is built from a list of measured and predicted phases of these elements, in the same method. Most of those were relaxed by a learned potential and then loosely by DFT, which in a few left the potential's cell as it was.", "In our tests the cohesive energies of 22 transition metals missed by 0.4 eV per atom on average, and a compound carries its elements' errors in proportion.", "The states at the Fermi level are averaged over about 0.1 eV.", "A label such as Ni1 counts that element's sites, in the structure's order.", "The formation energy is relative to hcp Mg, ferromagnetic fcc Ni and tetragonal In."], "values": {"formation_energy_eV_per_atom": -0.177, "energy_above_hull_meV_per_atom": 30, "cohesive_energy_eV_per_atom": 3.35, "band_gap_eV": 0.0, "states_at_fermi_level_per_eV_per_atom": 0.35, "unenhanced_sommerfeld_coefficient_mJ_per_K2_per_mol_of_atoms": 0.82, "density_g_per_cm3": 6.72, "volume_Å3_per_atom": 16.04, "magnetic_order": "none", "dimensions_of_bonding": 3, "is_polar": false, "nearest_neighbours_Å": {"Mg–Ni": 2.55, "Ni–In": 2.62}, "neighbours": {"Mg": "7 Ni (1 at 2.55, 3 at 2.61 and 3 at 2.66 Å) and 3 In at 3.03 Å", "Ni1": "2 In at 2.62 Å, 6 Mg at 2.66 Å and 6 Ni at 2.99 Å", "Ni2": "4 Mg (1 at 2.55 and 3 at 2.61 Å), 4 In (1 at 2.66 and 3 at 2.68 Å) and 3 Ni at 2.99 Å", "In": "5 Ni (1 at 2.62, 1 at 2.66 and 3 at 2.68 Å), 3 In at 3.02 Å and 3 Mg at 3.03 Å"}, "shortest_distances_of_other_pairs_Å": {"Mg–Mg": 3.08}, "lowest_mixture_of_other_formulas": [{"formula": "MgNiIn", "space_group": "Fddd", "share_of_atoms": 0.643, "formation_energy_eV_per_atom": -0.218, "structure_is_from": "Alexandria"}, {"formula": "MgNi2", "space_group": "P6_3/mmc", "share_of_atoms": 0.214, "formation_energy_eV_per_atom": -0.167, "structure_is_from": "the Materials Project"}, {"formula": "NiIn", "space_group": "P6/mmm", "share_of_atoms": 0.143, "formation_energy_eV_per_atom": -0.222, "structure_is_from": "the Materials Project"}], "energy_above_that_mixture_meV_per_atom": 30}, "structure": {"cell": {"a": 4.327, "c": 20.773}, "sites": [["Mg", "6c", 0, 0, 0.3769], ["Ni", "3a", 0, 0, 0], ["Ni", "6c", 0, 0, 0.2539], ["In", "6c", 0, 0, 0.126]], "relaxed_in": "r²SCAN", "before_relaxation": {"source": "a calculated one from the Alexandria database", "space_group": "R-3m", "cell": {"a": 4.376, "c": 21}, "sites": [["Mg", "6c", 0, 0, 0.3769], ["Ni", "3a", 0, 0, 0], ["Ni", "6c", 0, 0, 0.2538], ["In", "6c", 0, 0, 0.1259]]}}, "notes_on_the_results": {"notes": ["Another structure of this formula, one built by analogy with a form of Mg₂Ni₃Sn₂, in space group R3m, lies 27 meV per atom below the crystal. That structure has a formation energy of −0.204 eV per atom and 16.1 Å³ per atom, and is listed with 7 atoms in its primitive cell. On its own mesh of k-points, that structure's gap is zero in r²SCAN.", "The relaxed crystal is itself among the listed phases, one from Alexandria.", "No lower state came from starting with parallel spins."]}, "run_times": {"relaxation_and_ground_state": ["The learned potential PET-OMat, first guess at the structure, which DFT may not use (7 atoms): 6 s on 4 vCPUs (AMD EPYC).", "r²SCAN single point, 5 runs (7 atoms): from 8 s (256 k-points, light settings) to 16 s (864 k-points) on 4 vCPUs (Intel Xeon), summing to 58 s.", "r²SCAN relaxation (7 atoms, 392 k-points, 4 steps): 20 s on 4 vCPUs (Intel Xeon).", "r²SCAN relaxation (7 atoms, 864 k-points, 4 steps): 6 s on 16 vCPUs (Intel Xeon).", "r²SCAN single point with band energies (7 atoms, 500 k-points, bands at 213 k-points): 29 s on 4 vCPUs (Intel Xeon).", "Together these used 9.1 vCPU-minutes."]}}